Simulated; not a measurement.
{"formula": "KGd(SO4)2·H2O", "space_group": "P2_1/c", "property": "effective masses", "method": {"name": "r²SCAN without spin–orbit coupling or phonons, as the bare bands' conductivity masses, averaged over each edge's carriers at 300 K", "program": "The DFT code and BoltzTraP2 26.3.1"}, "notes": ["A carrier's mass is the harmonic mean over directions.", "The distance to the next band is the least at one k-point, among the states within 0.1 eV of the edge.", "A density-of-states mass is that of one band with both spins which would hold as many carriers.", "Spin–orbit coupling on its heavy atoms can change the masses markedly.", "The moments are held in their order, which a real crystal may have lost at 300 K. Another order, even of nearly the same energy, can halve or double a heavy mass.", "Values are capped at 50 mₑ. A heavier mass is only rough, and the interpolation's noise can make it far too light.", "Coordinates of k are in the reciprocal axes of the conventional cell.", "The remaining notes are on the crystal's structure and ground state.", "The gap in r²SCAN is typically 20 to 30% too narrow, by our tests.", "r²SCAN can choose the wrong magnetic order, or give one to a crystal that really has none."], "caution": "Some of these results are doubtful; see the notes after them.", "values": {"electron_mass_mₑ": "over 50", "electron_masses_by_direction_mₑ": {"at 7° from a": "over 50", "at 7° from the normal to the ab plane": "over 50", "along b": "over 50"}, "electron_density_of_states_mass_mₑ": "over 50", "conduction_bottom_at": "zone-boundary point k = (0.5, 0.5, 0)", "distance_to_the_next_conduction_band_of_its_spin_eV": 0.0, "distance_to_the_conduction_bottom_of_the_other_spin_eV": 1.46, "hole_mass_mₑ": 35, "hole_masses_by_direction_mₑ": {"at 2° from [101]": 29, "along b": 30, "at 3° from [10−1]": "over 50"}, "hole_density_of_states_mass_mₑ": 18, "effective_density_of_valence_states_at_300_K_per_cm3": 1.9e+21, "valence_top_at": "near k = (0.05, 0, 0.22)", "distance_to_the_next_valence_band_of_its_spin_eV": 0.0, "distance_to_the_valence_top_of_the_other_spin_eV": 0.01}, "structure": {"cell": {"a": 10.18, "b": 8.283, "c": 10.354, "beta": 118.96}, "sites": [["K", "4e", 0.2075, 0.1702, 0.1853], ["Gd", "4e", 0.2546, 0.6421, 0.0407], ["H", "4e", 0.3201, 0.5136, 0.4783], ["H", "4e", 0.4381, 0.5502, 0.6381], ["S", "4e", 0.051, 0.635, 0.1835], ["S", "4e", 0.4932, 0.206, 0.5959], ["O", "4e", 0.0596, 0.7407, 0.5838], ["O", "4e", 0.0827, 0.7067, 0.3257], ["O", "4e", 0.102, 0.0657, 0.3839], ["O", "4e", 0.1626, 0.5099, 0.2014], ["O", "4e", 0.3356, 0.5762, 0.564], ["O", "4e", 0.3774, 0.6173, 0.8995], ["O", "4e", 0.4006, 0.0938, 0.6298], ["O", "4e", 0.4043, 0.2143, 0.9542], ["O", "4e", 0.4466, 0.6727, 0.283]], "relaxed_in": "r²SCAN", "starting_structure": "a calculated one from the Materials Project"}, "ground_state": {"method": "r²SCAN", "program": "dft", "energy_above_hull_meV_per_atom": 0, "magnetic_order": "ferromagnetic", "kind_of_order_is_decided_in_this_method": false}, "notes_on_the_results": {"notes": ["Electrons, whose edge lies at the zone-boundary point k = (0.5, 0.5, 0): 750 mₑ at 7° from a, 2200 at 7° from the normal to the ab plane and 2600 along b, with a harmonic mean of 1400. Their density-of-states mass, that of one band with both spins which would hold as many carriers as all their valleys do, is 51 mₑ. Two bands of one spin meet at the edge, to within 5 meV. The other spin's edge lies about 1.46 eV higher.", "Holes, whose edge lies at a point near k = (0.05, 0, 0.22): 29.1 mₑ at 2° from [101], 30.1 along b and 57 at 3° from [10−1], with a harmonic mean of 35.2. Their density-of-states mass, that of one band with both spins which would hold as many carriers as all their valleys do, is 18.0 mₑ. At the edge's own wavevector, the next band of its spin lies 0.04 eV lower. Among the states within 0.1 eV of the edge, that vertical distance falls to zero. The other spin's edge lies about 0.01 eV lower.", "HSE06 puts the conduction bottom at Γ, so the electrons' masses may differ from these.", "HSE06 puts the valence top at Γ, so the holes' masses may differ from these.", "The conduction bottom is probably gadolinium's empty 4f level, as it chiefly was in 161 of the 162 similar crystals with such heavy electrons whose edges we analysed. The electrons' masses then depend strongly on where that level falls, and in one repeat a second code's was nearly three times as heavy.", "The remaining notes are on the crystal's structure and ground state.", "The magnetic order is undecided, since the lowest states are too close to rank with confidence."], "on_the_method": {"known_error": "We have no test on magnets or on bands as narrow as its electrons' and holes', whose masses depend strongly on the functional, and whose real carriers often hop as small polarons."}}, "run_times": {"this_property": ["r²SCAN single point with band energies, 8 runs (60 atoms, 60 k-points, spin-polarised): from 55 s (bands at 2 k-points) to 3.8 min (bands at 160 k-points) on 16 vCPUs (AMD EPYC), summing to 21 min.", "BoltzTraP2, band interpolation and Boltzmann transport (60 atoms, 62 bands, 147 irreducible k-points): 15 s on 4 vCPUs (AMD EPYC).", "Together these used 5.7 vCPU-hours."]}}